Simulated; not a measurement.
{"formula": "Y6Au2TeSe3", "space_group": "C2/m", "property": "relaxed structure and formation energy", "method": {"name": "r²SCAN+rVV10", "program": "our DFT code"}, "notes": ["A learned potential took the relaxation's first steps, and DFT finished it. No distortion of lower symmetry was looked for, except any that an order of spins or orbitals brings, so the crystal may be unstable against one.", "The values with spin–orbit coupling rest on a further run, with no atom moved. All the others leave it out. In our tests on six compounds, our DFT code and VASP differed by 0.01 eV per atom on average in the coupling's effect on the formation energy.", "The hull is built from a list of measured and predicted phases of these elements, in the same method. Most of those were relaxed by a learned potential and then loosely by DFT, which in a few left the potential's cell as it was.", "In our tests the cohesive energies of 22 transition metals missed by 0.4 eV per atom on average, and a compound carries its elements' errors in proportion.", "The states at the Fermi level are averaged over about 0.1 eV.", "A label such as Y1 counts that element's sites, in the structure's order.", "The formation energy is relative to hcp Y (ferromagnetic in r²SCAN+rVV10, unlike the real metal; the moments lower that metal by about 40 meV per Y atom), fcc Au, trigonal Te and trigonal Se.", "Our list of phases has no other structure of this formula, so none was compared."], "structure": {"cell": {"a": 18.485, "b": 4.04, "c": 8.51, "beta": 107.52}, "sites": [["Y", "4i", 0.1611, 0, 0.6031], ["Y", "4i", 0.176, 0, 0.1172], ["Y", "4i", 0.4896, 0, 0.728], ["Au", "4i", 0.3211, 0, 0.6317], ["Te", "2a", 0, 0, 0], ["Se", "2c", 0, 0, 0.5], ["Se", "4i", 0.3413, 0, 0.1463]], "relaxed_in": "r²SCAN+rVV10", "before_relaxation": {"source": "a calculated one from the Alexandria database", "space_group": "C2/m", "cell": {"a": 18.623, "b": 4.075, "c": 8.556, "beta": 107.69}, "sites": [["Y", "4i", 0.16, 0, 0.6059], ["Y", "4i", 0.1757, 0, 0.1162], ["Y", "4i", 0.4906, 0, 0.7281], ["Au", "4i", 0.3199, 0, 0.6284], ["Te", "2a", 0, 0, 0], ["Se", "2c", 0, 0, 0.5], ["Se", "4i", 0.3411, 0, 0.1449]]}}, "values": {"formation_energy_eV_per_atom": -1.585, "energy_above_hull_meV_per_atom": 40, "cohesive_energy_eV_per_atom": 5.28, "band_gap_eV": 0.0, "states_at_fermi_level_per_eV_per_atom": 0.4, "unenhanced_sommerfeld_coefficient_mJ_per_K2_per_mol_of_atoms": 0.95, "density_g_per_cm3": 7.08, "volume_Å3_per_atom": 25.25, "magnetic_order": "none", "formation_energy_with_spin_orbit_eV_per_atom": -1.597, "band_gap_with_spin_orbit_eV": 0.0, "states_at_fermi_level_with_spin_orbit_per_eV_per_atom": 0.41, "dimensions_of_bonding": 3, "is_polar": false, "nearest_neighbours_Å": {"Y–Se": 2.84, "Y–Au": 2.89, "Y–Te": 3.03}, "neighbours": {"Y1": "3 Se (1 at 2.84 and 2 at 2.95 Å) and 3 Au (1 at 2.89 and 2 at 2.93 Å)", "Y2": "2 Au at 2.93 Å, 3 Se (2 at 2.96 and 1 at 2.99 Å) and 1 Te at 3.10 Å", "Y3": "3 Se (2 at 2.85 and 1 at 2.98 Å), 1 Au at 2.97 Å and 2 Te at 3.03 Å", "Au": "6 Y (1 at 2.89, 4 at 2.93 and 1 at 2.97 Å) and 2 Au at 3.53 Å", "Te": "6 Y (4 at 3.03 and 2 at 3.10 Å) [TeY₆ octahedron, angles 83 to 97°]", "Se1": "6 Y (2 at 2.84 and 4 at 2.85 Å) [SeY₆ octahedron, angles 86 to 94°]", "Se2": "6 Y at 2.95 to 2.99 Å [SeY₆ octahedron, angles 80 to 98°]"}, "shortest_distances_of_other_pairs_Å": {"Y–Y": 3.81}, "lowest_mixture_of_other_formulas": [{"formula": "Y6AuSe5", "space_group": "C2/m", "share_of_atoms": 0.4, "formation_energy_eV_per_atom": -1.894, "structure_is_from": "Alexandria"}, {"formula": "Y2TeSe", "space_group": "P6_3/mmc", "share_of_atoms": 0.333, "formation_energy_eV_per_atom": -1.85, "structure_is_by_analogy": true}, {"formula": "YAu", "space_group": "Cmcm", "share_of_atoms": 0.267, "formation_energy_eV_per_atom": -0.939, "structure_is_from": "the Materials Project"}], "energy_above_that_mixture_meV_per_atom": 40}, "notes_on_the_results": {"notes": ["Through its 3 Se, Y1 shares edges with 3 Y, and corners with 9 Y (Y–Se–Y 80 to 180°). Through its 1 Te and 3 Se, Y2 shares edges with 5 Y, and corners with 10 Y (Y–Se/Te–Y 80 to 180°). Through its 2 Te and 3 Se, Y3 shares edges with 8 Y, and corners with 9 Y (Y–Se/Te–Y 86 to 180°). That count leaves out Au.", "No lower state came from starting with parallel spins."], "on_the_method": {"known_error": "On compounds with a large volume per atom in our tests, it missed measured formation enthalpies by 0.06 eV per atom and volumes by 1.7% on average. Its competing phases and elements may have used any of our builds. Put on one zero, their energies agreed within 0.13 meV per atom in nine of ten, but about one magnetic run in fifty ended in another state."}}, "run_times": {"relaxation_and_ground_state": ["The learned potential PET-MAD, first guess at the structure, which DFT may not use (12 atoms): 12 s on 4 vCPUs (AMD EPYC).", "Our DFT code, r²SCAN+rVV10 single point (12 atoms, 36 k-points, spin-polarised): 23 s on 4 vCPUs (AMD EPYC).", "Our DFT code, r²SCAN+rVV10 single point, 4 runs (12 atoms): from 6 s (108 k-points, light settings) to 11 s (108 k-points, spin-polarised, light settings) on 16 vCPUs (AMD EPYC), summing to 38 s.", "Our DFT code, r²SCAN+rVV10 relaxation (12 atoms, 135 k-points, 5 steps): 16 s on 16 vCPUs (AMD EPYC).", "Our DFT code, r²SCAN+rVV10 single point with band energies (12 atoms, 160 k-points, bands at 225 k-points): 26 s on 16 vCPUs (AMD EPYC).", "Our DFT code, r²SCAN+rVV10 single point with density of states (12 atoms, 80 k-points, 640-point k-mesh for the density of states): 16 s on 16 vCPUs (AMD EPYC).", "Our DFT code, r²SCAN+rVV10+SOC single point with density of states (12 atoms, 80 k-points, 640-point k-mesh for the density of states): 46 s on 16 vCPUs (AMD EPYC).", "Together these used 40 vCPU-minutes."]}}